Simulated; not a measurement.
{"formula": "Ta", "space_group": "Im-3m", "property": "relaxed structure and ground state", "method": {"name": "LDA", "program": "dft", "in_general": "The crystal is relaxed with density functional theory in a plane-wave PAW code, using LDA, the local density approximation, with spin. DFT starts from a learned potential's guess (PET-MAD or PET-OMat) where that lies near the starting structure, and from the starting structure too where the guess goes far. A few collinear magnetic orders are tried wherever a moment survives, and the relaxation keeps the starting symmetry unless such an order lowers it. All this is at 0 K, for perfectly ordered crystals, without zero-point energy, spin–orbit coupling, a Hubbard U or long-range dispersion forces."}, "values": {"volume_Å3_per_atom": 17.21, "density_g_per_cm3": 17.46, "formation_energy_eV_per_atom": -0.002, "band_gap_eV": 0.0, "magnetic_order": "none"}, "structure": {"cell": {"a": 3.253}, "sites": [["Ta", "2a", 0, 0, 0]], "relaxed_in": "LDA", "starting_structure": "a measured one from the Crystallography Open Database", "before_relaxation": {"space_group": "Im-3m", "cell": {"a": 3.303}, "sites": [["Ta", "2a", 0, 0, 0]]}}, "measured": ["Measured at an unlisted temperature: a = 3.303 Å (Mueller, Scripta Metallurgica, 1977; COD 1541266). The relaxed volume is 4.5% smaller."], "notes_on_the_results": {"notes": ["Relaxed Ta: space group Im-3m, 1 atom in the primitive cell, 17.21 Å³ per atom, 17.46 g/cm³", "Neighbours: Ta has 14 Ta (8 at 2.82 and 6 at 3.25 Å).", "Formation energy: −0.002 eV per atom, from bcc Ta (space group Im-3m).", "Magnetism: no moments. No lower state came from starting with parallel or opposed spins.", "Band gap (LDA): none, so it is a metal. The density of states at the Fermi level, averaged over about 0.1 eV, is 1.25 per eV per atom."]}, "run_times": {"this_calculation": ["LDA single point, 7 runs: from 1 s (1 atom, 15×15×15 k-mesh, spin-polarised, light settings) to 3 s (2 atoms, 2,048 k-points, spin-polarised, light settings) on 4 vCPUs (AMD EPYC), summing to 10 s.", "LDA relaxation, 2 runs (1 atom): 3 s (18×18×18 k-mesh, 5 steps) and 4 s (24×24×24 k-mesh, 4 steps) on 4 vCPUs (AMD EPYC).", "LDA single point with band energies (1 atom, 14×14×14 k-mesh, bands at 376 k-points): 2 s on 4 vCPUs (AMD EPYC).", "Together these used 76 vCPU-seconds."]}}